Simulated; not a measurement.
{"formula": "V3Ga", "space_group": "Pm-3n", "property": "sound speeds, the Debye temperature, and rough estimates of the thermal conductivity", "method": {"name": "Christoffel's equation for sound, starting from the crystal as relaxed in MS2", "program": "VASP 6.6.1", "in_general": "The elastic constants, from strained cells in the ground state's own method, give the speeds and the Debye temperature. Cahill's model gives the conductivity of a glass, and Slack's formula a rough one for the crystal, with no scattering calculated and the anharmonicity guessed from Poisson's ratio. In our test on 51 measured crystals, with r²SCAN's elastic constants, Slack's was typically off by a factor of 2.6, either way. The ground state's own program gives the stresses. Our own scripts fit the elastic constants to them, and apply the published formulas."}, "structure": {"cell": {"a": 4.772}, "sites": [["V", "6c", 0.25, 0, 0.5], ["Ga", "2a", 0, 0, 0]], "relaxed_in": "MS2", "starting_structure": "a calculated one from the Materials Project"}, "values": {"longitudinal_sound_speed_of_a_polycrystal_in_km/s": null, "shear_sound_speed_of_a_polycrystal_in_km/s": null, "Debye_mean_of_the_sound_speeds_in_km/s": null, "highest_sound_speed_in_any_direction_in_km/s": null, "lowest_sound_speed_in_any_direction_in_km/s": null, "acoustic_impedance_of_a_polycrystal_in_MRayl": null, "Debye_temperature_from_the_elastic_constants_in_K": null, "least_lattice_thermal_conductivity_at_300_K_by_Cahill's_model_in_W/(m_K)": null, "lattice_thermal_conductivity_at_300_K_by_Slack's_formula_in_W/(m_K)": null}, "notes_on_the_results": {"notes": ["Sound, from the elastic constants by VASP's MS2: not settled, since a strained cell's calculation failed."]}, "run_times": {"this_calculation": ["The learned potential PET-OMat, finite-difference Hessian to precondition DFT's relaxation, 2 runs (16 atoms): 17 to 19 s each on 4 vCPUs (Intel Xeon).", "VASP, MS2 relaxation in a fixed cell for the elastic constants, unfinished (16 atoms, 972 k-points, spin-polarised): 5.0 h on 32 vCPUs (AMD EPYC).", "Together these used 160 vCPU-hours."]}}